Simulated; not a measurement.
{"formula": "AcCuAsH", "space_group": "P3m1", "property": "relaxed structure and formation energy", "method": {"name": "r²SCAN", "program": "dft", "known_error": "On compounds other than oxides and halides in our tests, it missed measured formation enthalpies by 0.06 eV per atom and volumes by 1.6% on average."}, "notes": ["A learned potential took the relaxation's first steps, and DFT finished it. No distortion of lower symmetry was looked for, except any that an order of spins or orbitals brings, so the crystal may be unstable against one.", "The values with spin–orbit coupling rest on a further run, with no atom moved. All the others leave it out.", "The hull is built from a list of measured and predicted phases of these elements, in the same method. Most of those were relaxed by a learned potential and then loosely by DFT, which in a few left the potential's cell as it was.", "In our tests the cohesive energies of 22 transition metals missed by 0.4 eV per atom on average, and a compound carries its elements' errors in proportion.", "The formation energy leaves out zero-point energy, which matters with so much hydrogen.", "The formation energy is relative to fcc Ac, fcc Cu, black As (not its usual form) and H₂ molecules.", "Our list of phases has no other structure of this formula, so none was compared.", "Actinium has no stable isotope, so this crystal is radioactive."], "caution": "Some of these results are doubtful; see the notes after them.", "structure": {"cell": {"a": 4.286, "c": 4.54}, "sites": [["Ac", "1a", 0, 0, 0], ["Cu", "1b", "1/3", "2/3", 0.4551], ["As", "1c", "2/3", "1/3", 0.5281], ["H", "1b", "1/3", "2/3", 0.0774]], "relaxed_in": "r²SCAN", "before_relaxation": {"source": "a calculated one from the Alexandria database", "space_group": "P3m1", "cell": {"a": 4.304, "c": 4.517}, "sites": [["Ac", "1a", 0, 0, 0], ["Cu", "1b", "1/3", "2/3", 0.4577], ["As", "1c", "2/3", "1/3", 0.5266], ["H", "1b", "1/3", "2/3", 0.0724]]}}, "values": {"formation_energy_eV_per_atom": -0.962, "energy_above_hull_meV_per_atom": 0, "cohesive_energy_eV_per_atom": 4.12, "band_gap_eV": 0.41, "gap_is_direct": false, "least_direct_gap_eV": 1.09, "density_g_per_cm3": 8.43, "volume_Å3_per_atom": 18.05, "magnetic_order": "none", "formation_energy_with_spin_orbit_eV_per_atom": -0.959, "band_gap_with_spin_orbit_eV": 0.4, "least_direct_gap_with_spin_orbit_eV": 1.05, "dimensions_of_bonding": 3, "is_polar": true, "nearest_neighbours_Å": {"Cu–H": 1.71, "Ac–H": 2.5, "Cu–As": 2.5}, "neighbours": {"Ac": "3 H at 2.50 Å, 6 Cu (3 at 3.22 and 3 at 3.50 Å) and 6 As (3 at 3.27 and 3 at 3.45 Å)", "Cu": "1 H at 1.71 Å, 3 As at 2.50 Å and 6 Ac (3 at 3.22 and 3 at 3.50 Å)", "As": "3 Cu at 2.50 Å and 6 Ac (3 at 3.27 and 3 at 3.45 Å)", "H": "1 Cu at 1.71 Å and 3 Ac at 2.50 Å"}, "lowest_mixture_of_other_formulas": [{"formula": "AcAs", "space_group": "Fm-3m", "share_of_atoms": 0.5, "formation_energy_eV_per_atom": -1.782, "structure_is_by_analogy": true}, {"formula": "Cu", "share_of_atoms": 0.25}, {"formula": "H2", "share_of_atoms": 0.25}], "energy_above_that_mixture_meV_per_atom": -71}, "notes_on_the_results": {"notes": ["With a gap as narrow as this crystal's, r²SCAN can put the wrong valley lowest, as it does in Ge.", "Through its 6 As and 3 H, Ac shares faces with 8 Ac and 3 Cu, edges with 3 Cu, and corners with 12 Ac and 6 Cu. Through its 3 As and 1 H, Cu shares faces with 3 Ac, edges with 3 Ac, and corners with 6 Ac and 6 Cu (Cu–As–Cu 118°).", "The relaxed crystal is itself among the listed phases, one from Alexandria.", "No moments survive from a start with parallel spins.", "The band gap is indirect, from A to Γ. The least direct gap lies at Γ.", "In r²SCAN, a gap as narrow as this crystal's is often half the real one, or less."]}, "run_times": {"relaxation_and_ground_state": ["The learned potential PET-MAD, first guess at the structure, which DFT may not use (4 atoms): 11 s on 4 vCPUs (Intel Xeon).", "r²SCAN single point, 4 runs (4 atoms): from 11 s (180 k-points) to 31 s (800 k-points) on 4 vCPUs (Intel Xeon), summing to 83 s.", "r²SCAN relaxation (4 atoms, 336 k-points, 7 steps): 51 s on 4 vCPUs (Intel Xeon).", "r²SCAN single point with band energies, 2 runs (4 atoms, 448 k-points): 14 s (bands at 7 k-points) and 32 s (bands at 195 k-points) on 4 vCPUs (Intel Xeon).", "r²SCAN+SOC single point with band energies (4 atoms, 180 k-points, bands at 10 k-points): 44 s on 4 vCPUs (Intel Xeon).", "Together these used 16 vCPU-minutes."]}}